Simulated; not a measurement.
{"formula": "Ca3Te2S", "space_group": "P-3m1", "property": "large polarons", "method": {"name": "r²SCAN+rVV10, by Fröhlich's model and Feynman's solution of it, from the band masses, the Born charges and the vibrations at Γ, with the response to a field in r²SCAN", "program": "dft", "known_error": "In our tests on six simple semiconductors and halides, the electrons' coupling lay within 20% of the value that follows from measurements in five (listed by Devreese, arXiv:cond-mat/0004497) and was half of it in CuCl (whose measured phonon we took from memory), and holes, edges of d or f bands and compounds of Pb, Bi or Po weren't tested."}, "notes": ["Spin–orbit coupling is left out. Where an edge is made of the levels of Te, other than s levels, it can change that carrier's mass severalfold, and the other values change with the mass.", "Masses are in electron masses, at the polar phonons' energy from each band edge, and α is the Fröhlich coupling. The model leaves out short-range forces, which can trap a carrier whatever its α.", "The remaining notes are on the crystal's structure and ground state.", "The gap in r²SCAN+rVV10 is typically 20 to 30% too narrow, by our tests.", "With spin–orbit coupling a gap in r²SCAN+rVV10 is usually too narrow, so it needn't be nearer the real one than the gap without."], "structure": {"cell": {"a": 4.319, "c": 10.655}, "sites": [["Ca", "1a", 0, 0, 0], ["Ca", "2d", "1/3", "2/3", 0.3549], ["Te", "2d", "1/3", "2/3", 0.8229], ["S", "1b", 0, 0, 0.5]], "relaxed_in": "r²SCAN+rVV10", "starting_structure": "a calculated one from the Open Quantum Materials Database"}, "values": {"electron_frohlich_coupling": 1.22, "electron_polaron_binding_meV": 40, "electron_polaron_mass_m_e": 0.49, "hole_frohlich_coupling": 1.34, "hole_polaron_binding_meV": 44, "hole_polaron_mass_m_e": 0.71, "mean_longitudinal_polar_phonon_meV": 33}, "ground_state": {"method": "r²SCAN+rVV10", "program": "dft", "energy_above_hull_meV_per_atom": 46, "magnetic_order": "none"}, "notes_on_the_results": {"notes": ["ε∞ is 5.62 and ε₀ is 11.5, and 1/ε∞ − 1/ε₀, as a mean over directions, is 0.0909. The longitudinal polar modes that screen most lie at about 33 meV.", "Electrons, at M: the conductivity mass is 0.38, and α uses ⟨√m⟩² = 0.43. Summed over the polar modes, α is 1.22, and with a mean phonon of 33 meV the length √(ħ/2mω) is 16.5 Å. The polaron is bound by 40.3 meV, and its mass is 0.49. With the band's anisotropy, the coupling is taken to add to the polaron's mass as α = 1.40 would in a round band. By direction and band, the masses run from about 0.27 to 1.4 or more, so one mass stands for them only roughly.", "Holes, at Γ: the conductivity mass is 0.55, and α uses ⟨√m⟩² = 0.52, over 2 bands. Summed over the polar modes, α is 1.34, and with a mean phonon of 33 meV the length √(ħ/2mω) is 15.1 Å. The polaron is bound by 44.4 meV, and its mass is 0.71. By direction and band, the masses run from about 0.19 to 1.1 or more, so one mass stands for them only roughly."]}, "run_times": {"this_property": ["r²SCAN+rVV10 finite-difference Γ-point phonons with their ground state (6 atoms, 144 k-points): 15 s on 16 vCPUs (AMD EPYC).", "r²SCAN DFPT permittivity and Born charges with their ground state (6 atoms, 144 k-points, further k-points of its own for the field's response): 17 s on 16 vCPUs (AMD EPYC).", "r²SCAN+rVV10 single point with band energies, 2 runs (6 atoms, 81 k-points): 11 s (bands at 98 k-points) and 11 s (bands at 56 k-points) on 4 vCPUs (Intel Xeon).", "Together these used 10 vCPU-minutes."]}}